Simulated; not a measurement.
{"defect": "a vacancy of O", "place": "9.5 Å from the electrode's outer plane at interface 1, in the amorphous Al₂O₃", "stack": "amorphous Al₂O₃ between TaN(001) electrodes with 4.8 more O per nm²", "series": ["A vacancy of O, in a stack of amorphous Al₂O₃ between TaN(001) electrodes with 4.8 more O per nm², by its depth", "A vacancy of O in the middle of the oxide, for amorphous Al₂O₃ between electrodes, by the electrode"], "model": "The clean cell has 327 atoms and an area of 126 Å², with sides of 11.2 and 11.2 Å. It repeats the electrode and the oxide with no vacuum, so it's a shorted capacitor with two interfaces, whose outer planes of metal are 19.5 Å apart. The electrode is 5 atomic planes of stoichiometric rock-salt TaN(001). It has r²SCAN's lattice. The oxide has 6 O atoms beyond its formula for each interface. So thin a glass lies partly in layers along the electrodes. In r²SCAN this glass's bands lie about 0.4 eV higher in its middle than near its faces, which a charged defect feels, and which the given edges average out. The learned potential PET-MAD melted the oxide and cooled it over 19 ps to its bulk's density, with springs that kept the electrode whole and the layers from mixing. r²SCAN took the lowest of 3 such stacks, tried 28 local disturbances on it (none of the last round lowered it by over 0.06 eV), and relaxed its atoms and period. It is one model, and a real interface has many structures. A barrier comes from a straight line through the oxide's inner potentials, extended towards the metal, though in a glass they can bend. ", "method": "Plane-wave PAW DFT, with waves that fade out about a cutoff of 510 eV and end at 561, a shifted 2×2×1 k-mesh and 0.2 eV of Gaussian smearing, extrapolated to none. The meta-GGA r²SCAN and the screened hybrid HSE06 each relaxed all the atoms, and the meta-GGA LAK is a single point on r²SCAN's structures. Each functional's last run had a search for lower electronic states, and a free spin unless a note says otherwise. A hybrid gives the oxide the widest gap of these, and is the least suited to the metal. The learned potential PET-MAD relaxed 15 starts at this site. r²SCAN relaxed 4 of the resulting forms and the unrelaxed site, and then the lowest with its ions moved as for a higher and a lower charge. HSE06 began from r²SCAN's lowest, from any near rival of another charge, from the unrelaxed site, and with those moves if a level lay near the Fermi level. Before r²SCAN's lowest form was chosen, another learned potential relaxed 64 distortions of the best so far, which gave no new form to try. The lattice is the clean stack's. Every formation energy includes r²SCAN's step to a 4×4×1 mesh, which is +0.03 eV. The oxide's band edges are its bulk's in the same functional, lined up by the potential at its inner atoms. A glass's lie in the tails of its bands. The cell is neutral, so any charge on the defect comes from the electrodes, whose Fermi level sets it. Every value is for this cell's 8.0 × 10¹³ defects per cm², with no correction to a lone defect. Inside the oxide that density favours smaller charges, lowers a positive defect's levels and raises a negative one's. No value has vibrations or temperature.", "known_errors": "Against 10 measured barriers for electrons, in stacks with stoichiometric interfaces, HSE06 was 1.34 eV off on average (42% of their size), mostly too low. That failed our check, as it did no better between like cases than predicting no change. Against 8 measured barriers for electrons, in stacks with oxidised interfaces, HSE06 was 0.80 eV off on average (25% of their size), mostly too low. That failed our check, as it did no better between like cases than predicting no change. A defect's shift of the barrier had the measured sign in 9 of 9 cases in HSE06, as a median over sites, though 7 of those medians were under 0.1 eV. No formation energy or size of a shift was checked. Where this model's barriers differ from a real gate's, a defect inside the oxide can take another charge there, and its energy differs by about its charge times that. In r²SCAN, doubling the cell's area (at one k-point) lowered the formation energies of charged defects inside the oxide by 0.07 to 0.21 eV in HfO₂ (four cases, averaging 3.5% of their mean size) and by 0.4 to 0.5 eV in SiO₂ (three, 23%). It moved two in amorphous Al₂O₃ by −0.1 and +0.7 eV, the second of which had rebuilt the small cell's glass, and two at an interface by up to 0.06 eV. A harder search, from other random starts, agreed within 0.02 eV in 22 of 23 sampled cases, and lowered one O vacancy in a glass by 1.4 eV (23%). Both used only PET-MAD. Further starts from another learned potential lowered 5 of 50 cases by over 0.1 eV, by a median of 0.4 eV (19%) and up to 4.8, and the method says whether this case had those. No search annealed, so a lower form can still be missed, above all in a glass.", "notes": ["In HSE06, LAK and r²SCAN the program warned that some Bader basins are unstable, as they can be in a metal, so those atoms' charges are less sure."], "conventions": "A formation energy exchanges atoms with O₂ molecules. Edges and peaks count from the Fermi level, and the near atoms' places from the defect, with z rising through the oxide from interface 1 to 2. The barrier runs from the Fermi level to the oxide's conduction edge, and HSE06's is for its own relaxed stack. The bands' shift fades towards a far electrode because the two are shorted. A peak is one in the density of Kohn–Sham states on the oxide's atoms near the defect, between −5 and +2.8 eV, and isn't a charge transition level. An orbital of both spins that lay wholly on those atoms would count as two states. The defect's charge state counts from the clean site, and is inferred from the count of electrons, the spin and the electrode's gain of Bader electrons, where those agree. Other charge states are given if they were found within 0.7 eV in r²SCAN, or 0.35 in HSE06. The electrode's gain is a tenth to four fifths of the charge, since the oxide's polarisation offsets part of it, and its outer layer can take part. The energy of moving this site's O atom elsewhere is the vacancy's formation energy plus that of the O in its new place, in a separate cell with r²SCAN's structure, so the two don't interact. A negative scavenging energy means that the electrode's interior would take it. An O that is added at the interface often takes another's site and pushes that one along it or into the oxide, so its energy depends on this model's structure.", "the_site_in_the_clean_stack_in_r²SCAN": [{"atom": "O298", "bonds_angstrom": ["Al 1.70", "Al 1.72"], "bader_charge": -1.69}], "formation_energy_eV": {"HSE06": 5.79, "LAK": 6.07, "r²SCAN": 6.06}, "inferred_charge_state": {"HSE06": "0", "LAK": "0", "r²SCAN": "0"}, "scavenging_energies_eV": {"between the electrode's inner atoms": {"HSE06": 5.32, "LAK": 4.61, "r²SCAN": 5.07}}, "moving_its_O_to_the_nearer_interface_eV": {"HSE06": 3.42, "LAK": 3.11, "r²SCAN": 3.17}, "agreement_of_the_functionals": {"formation_energy": "the same sign in all, with a spread of 0.28 eV, or 5% of its mean size"}, "relaxed_structure": {"HSE06": {"bonds_angstrom": {"Al170": {"O178": 1.8, "O181": 1.85, "O146": 1.88, "Al306": 2.69}, "Al306": {"O160": 1.82, "O261": 1.82, "O220": 1.9, "Al170": 2.69}}, "distances_across_the_vacancy_angstrom": {"Al170–Al306": {"now": 2.69, "clean": 3.06}}, "new_bonds_between_host_atoms_angstrom": {"Al170–Al306": 2.69}, "broken_bonds_angstrom": {"Al251–O301": 2.51}, "largest_move_of_a_host_atom_angstrom": {"within 5 Å": 0.19, "beyond": 0.35}, "near_atoms_angstrom": {"Al170": [1.52, 0.07, -0.09], "Al306": [-0.89, 1.23, -0.42], "O277": [-1.68, -2.04, -0.77], "O160": [-2.12, 0.69, -1.65], "O181": [2.25, -1.61, -0.35], "O178": [2.43, 0.72, 1.32], "O146": [2.18, 0.59, -1.77], "O261": [-0.04, 2.69, -1.12], "O220": [-1.98, 2.06, 0.89], "Al278": [-0.73, -2.86, 0.54], "O150": [0.52, -1.56, -2.56], "O243": [-1.0, -2.03, 2.08], "O194": [0.5, 2.8, 1.53], "Al295": [1.28, -0.04, -3.19], "Al257": [-1.14, -2.12, -2.46], "Al226": [1.61, -2.7, -1.71], "O249": [0.56, -3.64, -0.48]}}, "r²SCAN": {"bonds_angstrom": {"Al170": {"O178": 1.8, "O181": 1.86, "O146": 1.88, "Al306": 2.69}, "Al306": {"O160": 1.82, "O261": 1.83, "O220": 1.89, "Al170": 2.69}}, "distances_across_the_vacancy_angstrom": {"Al170–Al306": {"now": 2.69, "clean": 3.06}}, "new_bonds_between_host_atoms_angstrom": {"Al170–Al306": 2.69}, "largest_move_of_a_host_atom_angstrom": {"within 5 Å": 0.2, "beyond": 0.18}}}, "other_minima_without_the_electronic_search": {"HSE06": [{"eV_higher": 0.07}], "r²SCAN": [{"eV_higher": 0.09}, {"eV_higher": 1.28, "spin_in_the_oxide_muB": 1.0}]}, "electrons": {"HSE06": {"oxide_edges_nearest_the_defect_in_the_clean_stack_eV": {"valence": -3.7}, "those_edges_as_the_layer_of_defects_shifts_them_eV": {"valence": -3.62, "conduction": 1.82}, "peaks_that_it_adds_in_that_gap": [{"state": "filled", "states_on_the_near_atoms": 1.9, "mostly_on": ["Al170", "Al306"]}], "bader_electrons_gained_by_the_electrode": 0.01, "bader_charges": {"Al170": 1.65, "Al306": 1.92}, "their_changes_from_the_clean_stack": {"Al170": -0.92, "Al306": -0.65}, "spin_on_the_near_atoms_muB": 0.0, "shift_of_the_oxide's_bands_eV_by_distance_from_that_interface": {"4 Å": 0.06, "7 Å": 0.11, "10 Å": 0.06, "13 Å": 0.05, "16 Å": 0.04}}, "LAK": {"oxide_edges_nearest_the_defect_in_the_clean_stack_eV": {"valence": -3.01}, "those_edges_as_the_layer_of_defects_shifts_them_eV": {"valence": -2.96, "conduction": 1.52}, "peaks_that_it_adds_in_that_gap": [{"eV": -1.53, "state": "filled", "states_on_the_near_atoms": 1.9, "mostly_on": ["Al170", "Al306"]}], "bader_electrons_gained_by_the_electrode": -0.01, "bader_charges": {"Al170": 1.67, "Al306": 1.91}, "their_changes_from_the_clean_stack": {"Al170": -0.92, "Al306": -0.68}, "spin_on_the_near_atoms_muB": 0.0, "shift_of_the_oxide's_bands_eV_by_distance_from_that_interface": {"4 Å": 0.07, "7 Å": 0.07, "10 Å": 0.03, "13 Å": 0.0, "16 Å": -0.02}}, "r²SCAN": {"oxide_edges_nearest_the_defect_in_the_clean_stack_eV": {"valence": -2.89}, "those_edges_as_the_layer_of_defects_shifts_them_eV": {"valence": -2.84, "conduction": 1.54}, "peaks_that_it_adds_in_that_gap": [{"eV": -1.35, "state": "filled", "states_on_the_near_atoms": 1.9, "mostly_on": ["Al170", "Al306"]}], "bader_electrons_gained_by_the_electrode": -0.01, "bader_charges": {"Al170": 1.67, "Al306": 1.91}, "their_changes_from_the_clean_stack": {"Al170": -0.91, "Al306": -0.67}, "spin_on_the_near_atoms_muB": 0.0, "shift_of_the_oxide's_bands_eV_by_distance_from_that_interface": {"4 Å": 0.06, "7 Å": 0.07, "10 Å": 0.03, "13 Å": 0.0, "16 Å": -0.02}}}, "run_times": ["search of the defect's forms with the learned potential PET-MAD, 3 runs (326 to 328 atoms): 359 to 902 s each on 16 vCPUs (AMD EPYC).", "relaxation with r²SCAN, 17 runs (327 to 328 atoms): 197 to 1,706 s each on 16 vCPUs (AMD EPYC, Intel Xeon).", "single point with r²SCAN, 8 runs (326 to 328 atoms): 277 to 1,242 s each on 32 vCPUs (AMD EPYC, Intel Xeon).", "relaxation with r²SCAN, 7 runs (326 atoms): 598 to 2,097 s each on 32 vCPUs (AMD EPYC, Intel Xeon).", "relaxations with a learned potential, and not DFT, 3 runs (326 to 328 atoms): 13 to 15 s each on one shared H100.", "single point with HSE06, 5 runs (326 to 328 atoms): 184 to 240 s each on one H200.", "relaxation with HSE06, 5 runs (326 to 327 atoms): 44 to 167 s each on one H200.", "single point with LAK, 4 runs (326 to 328 atoms): 797 to 2,837 s each on 32 vCPUs (AMD EPYC, Intel Xeon).", "survey of an interstitial's places with the learned potential PET-MAD, 2 runs (328 atoms): 178 to 303 s each on 16 vCPUs (AMD EPYC).", "single point with PBEsol, 3 runs (327 to 328 atoms): 501 to 1,352 s each on 32 vCPUs (AMD EPYC)."]}